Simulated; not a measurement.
{"formula": "Rb5SiO4(OH)", "space_group": "C2/m", "property": "band gap under pressure", "method": {"name": "r²SCAN, from cells of slightly less and more volume with the shape and atoms relaxed, at 0 K", "program": "dft", "known_error": "In our tests of r²SCAN on nine mostly stiff crystals without moments, the gap's dE/d ln V was on average 1.0 eV from the measured one and its dE/dP 7 meV per GPa, though a soft crystal's error per GPa can be many times that."}, "notes": ["The remaining notes are on the crystal's structure and ground state.", "The gap in r²SCAN is typically 20 to 30% too narrow, by our tests."], "values": {"gap_slope_with_pressure_meV_per_GPa": 185, "gap_slope_with_log_volume_eV": -6.03, "least_direct_gap_slope_with_log_volume_eV": -5.8, "hydrostatic_bulk_modulus_GPa": 32.6}, "structure": {"cell": {"a": 7.381, "b": 10.773, "c": 11.957, "beta": 106.26}, "sites": [["Rb", "4g", 0, 0.1924, 0], ["Rb", "4i", 0.2311, 0, 0.4694], ["Rb", "4i", 0.2874, 0, 0.8969], ["Rb", "8j", 0.1526, 0.2598, 0.3017], ["H", "4h", 0, 0.2879, 0.5], ["Si", "4i", 0.3294, 0, 0.1957], ["O", "4h", 0, 0.1985, 0.5], ["O", "4i", 0.1084, 0, 0.2019], ["O", "4i", 0.4783, 0, 0.3276], ["O", "8j", 0.1303, 0.3753, 0.875]], "relaxed_in": "r²SCAN", "starting_structure": "a calculated one from the Materials Project"}, "ground_state": {"method": "r²SCAN", "program": "dft", "energy_above_hull_meV_per_atom": 0, "band_gap_eV": 3.36, "magnetic_order": "none"}, "notes_on_the_results": {"notes": ["With 2% less and more volume (steps of 0.02 in ln V), and the shape and atoms relaxed, the pressure changes by +0.69 and −0.62 GPa, which is a bulk modulus of 32.6 GPa. Each 1% of volume changes a by 0.32%, b by 0.39% and c by 0.36%, and the angles too.", "The r²SCAN gap changes by +122 meV when squeezed and by −119 meV when stretched, so dE/d ln V is −6.03 eV and dE/dP is 184.7 meV per GPa.", "The least direct gap changes by +117 meV when squeezed and by −115 meV when stretched, so its dE/d ln V is −5.80 eV and its dE/dP is 177.8 meV per GPa."]}, "run_times": {"this_property": ["r²SCAN relaxation in a fixed cell, 9 runs (24 atoms, 96 k-points): from 13 s (1 step) to 34 s (5 steps) on 16 vCPUs (AMD EPYC), summing to 3.4 min.", "r²SCAN single point with band energies, 3 runs (24 atoms, 24 k-points, bands at 45 k-points): 12 to 14 s each on 16 vCPUs (AMD EPYC), summing to 38 s.", "Together these used 65 vCPU-minutes."]}}